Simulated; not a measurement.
{"property": "adsorption energy", "adsorbate": "OH", "adsorbate_name": "hydroxyl radical", "adsorbate_formula": "HO", "surface": "α-quartz SiO₂(0001) with 9.7 geminal silanols per nm²", "series": ["Adsorption of OHx on α-quartz SiO₂(0001) with 9.7 geminal silanols per nm², changing the number of H", "Adsorption of the radicals CH3, NH2, OH and F on α-quartz SiO₂(0001) with 9.7 geminal silanols per nm², changing the element", "Adsorption of OH on hydroxylated SiO₂, changing its form and face", "Adsorption of OH on α-quartz SiO₂(0001), changing how the surface is ended"], "definition": "The energy of the slab with one adsorbate, less those of the relaxed clean slab and the free adsorbate, so that a negative one means binding. It has no zero-point, thermal or spin–orbit term.", "method": "Plane-wave PAW DFT, with a dipole correction and Gaussian smearing of 0.01 eV, extrapolated to none. r²SCAN+rVV10 relaxed the slabs at a cutoff of 570 eV with the Γ point. rev-vdW-DF2, RPBE-D3, HSE06-D3 and ωB97M-V are self-consistent single points on those structures, at 510 eV (570 for ωB97M-V). D3 is the dftd3 library's, with zero damping for RPBE and Becke–Johnson damping for HSE06. The free adsorbate is in a box, at Γ. The DFT code's cutoffs are the middle of a smooth edge, and its single points have its search for lower electronic states. Its runs with the adsorbate are spin-polarised, with the total moment held.", "slab": "The slab was cut from the bulk crystal, with five planes of Si. Its lowest layers are held at the bulk's places, and their cut bonds are capped with OH. Its top was annealed with the learned potential PET-MAD-S 1.6, and r²SCAN+rVV10 then chose among several forms. Its cell has 35 Si, 84 O and 28 H, and one adsorbate on one side, which is 0.70 per nm².", "search": "The learned potential PET-MAD with D3 proposed poses from 80 starts and 24 further moves. DFT took a few steps in 11 trials, and went on to relax 5. The search was for the whole molecule, and didn't look for its reactions, whose products may lie much lower. Starts were put in contact, so a barrier may lie between the gas and a structure here.", "known_errors": "Against 14 measured energies of small molecules on hydroxylated silica, r²SCAN+rVV10 failed our check. It missed them by 0.51 eV on average (95% of their mean), mostly binding too strongly, and changes between like cases by 0.30 eV (326%). The other methods' errors in the energies were 83% in rev-vdW-DF2, 78% in RPBE-D3, 101% in HSE06-D3 and 93% in ωB97M-V. All but one of those cases set a powder against the best site of a small patch of glass, which has deep hollows and strained Si. They leave out additions across a Si–O bond, by a rule made after the first results. On quartz, the one crystal, r²SCAN+rVV10's error was 5%. None of those adsorbates was a radical or a reactive fragment. In 76 adsorptions of molecules on silicon and, less often, its oxide and nitride, mostly weak ones, the mean differences from our values corrected to CCSD(T) were 8% (0.05 eV) for r²SCAN+rVV10, 10% for rev-vdW-DF2, 12% for ωB97M-V, 15% for RPBE-D3 and 17% for HSE06-D3. In 70 random cases, two searches that were at least as thorough as this one differed by over 0.05 eV in five (by up to 1.2 eV, or about 50%), and in a sixth only one of them found a minimum with the molecule whole. So a lower structure is missed in a few per cent or more. In 25 cases, 1.3 to 2 times the area moved the energy by 0.02 eV on average (1%), and 0.19 at most. In 27 cases on nine crystalline faces, a slab half as thick again moved it by 0.01 eV on average (1%) and 0.08 at most, but on rutile TiO₂(110) the thickness moved it by up to 0.3 eV (12%).", "adsorption_energy_eV": {"r²SCAN+rVV10": -0.41, "rev-vdW-DF2": -0.4, "RPBE-D3": -0.28, "HSE06-D3": -0.41, "ωB97M-V": -0.32}, "agreement": "The 5 functionals agree on the sign. They span 0.13 eV, or 32% of r²SCAN+rVV10's value.", "in_r²SCAN+rVV10": {"geometry": {"about": "A bond here is a distance within 0.4 Å of the sum of two covalent radii, or 0.3 Å with H.", "binding": "No atom of it is within bonding distance of the surface. It donates 1 hydrogen bond and accepts 1 hydrogen bond.", "hydrogen_bonds_ang": [{"surface O–H···O": 1.69}, {"adsorbate O–H···O": 1.73}], "height_of_its_lowest_O_over_the_outermost_O_ang": 1.93, "its_most_changed_bonds_free_and_adsorbed_ang": {"O–H": [[0.973, 0.996]]}, "largest_move_in_the_slab_but_for_H_ang": {"O": 0.37}, "shortest_distance_to_its_periodic_images_ang": 12.14}, "parts_of_the_energy_eV": {"straining_the_slab": 0.25, "straining_the_adsorbate": 0.02, "joining_the_two_in_those_shapes": -0.68}, "rVV10's_term_within_the_whole_eV": -0.06, "bader_charges_e": {"net_on_the_adsorbate's_atoms": 0.01, "at_its_closest_bonds_before_and_after": {"surface H (which had bonds to 1 O)": [0.64, 0.66], "adsorbate O": [-0.56, -0.61], "adsorbate H": [0.56, 0.63], "surface O (which had bonds to 1 H and 1 Si)": [-1.5, -1.5]}}, "dipole_of_the_free_adsorbate_debye": 1.64, "shift_of_the_vacuum_level_on_adsorption_eV": 0.07, "moments_muB": {"free_adsorbate": 1.0, "clean_slab": 0.0, "slab_with_the_adsorbate": 1.0, "of_which_on_the_adsorbate_by_hirshfeld": 0.99}, "vibrations": {"about": "Harmonic and unscaled. The slab is fixed. Modes against the surface are rough, and those under 100 cm⁻¹ aren't listed.", "free_per_cm": [3716], "adsorbed_per_cm": [3279, 783, 493, 207, 185], "change_of_zero_point_energy_on_adsorption_eV": 0.08}, "other_relaxed_structures": [{"binding": "No atom of it is within bonding distance of the surface. It accepts 1 hydrogen bond.", "energy_from_the_same_zero_eV": -0.3}, {"binding": "Its O is bonded to 1 Si of the surface. It donates 1 hydrogen bond.", "closest_bonds": ["adsorbate O to surface Si (which had bonds to 4 O), 1.97 Å"], "energy_from_the_same_zero_eV": -0.22}, {"binding": "It has become H2O (with H from the slab, with no bond to the surface). Within the slab 1 O–H bond opened.", "energy_from_the_same_zero_eV": -0.2}], "structure": {"about": "In Å, from the slab's nearest atom, with z along the outward normal.", "cell_ang": [[12.878, 0.0, 0.0], [-6.439, 11.153, 0.0], [0.0, 0.0, 26.0]], "adsorbate": ["O -1.19 -0.62 1.03", "H -1.95 -0.46 0.40"], "nearest_atoms_of_the_slab": ["H 0.00 0.00 0.00", "O -2.97 -0.31 -0.98", "H -3.34 -1.22 -1.03", "O 0.62 0.36 -0.68", "Si -3.47 0.99 -1.80", "O -3.44 -2.94 -0.83", "O -2.14 1.79 -2.27", "O -4.34 1.98 -0.84", "O -1.22 -2.88 -2.25", "Si 1.33 -0.62 -1.76", "H 0.79 2.04 -0.85", "H -4.38 -3.19 -0.83"]}}, "orbital_levels_from_the_vacuum_eV": {"about": "A thin slab's edges differ from a thick crystal's, and may be those of either face. An empty level within 1.2 eV of the vacuum is left out.", "r²SCAN+rVV10": {"clean_slab_over_the_whole_zone": {"highest_filled": -8.37, "lowest_empty": -1.91}, "free_adsorbate": {"highest_filled": -7.69, "lowest_empty": -5.34}, "with_the_adsorbate_on_the_mesh": {"highest_filled": -8.38, "lowest_empty": -6.08, "shares_of_those_on_the_adsorbate": [0.64, 0.96]}}, "HSE06": {"clean_slab_over_the_whole_zone": {"highest_filled": -9.29, "lowest_empty": -1.64}, "free_adsorbate": {"highest_filled": -8.82, "lowest_empty": -4.72}, "with_the_adsorbate_on_the_mesh": {"highest_filled": -9.35, "lowest_empty": -5.36, "shares_of_those_on_the_adsorbate": [0.0, 0.95]}}}, "runs_below": "They are those on the slab with its adsorbate, and any that ran out of memory. The references' had like inputs, and are left out with their warnings. The first steps were stopped after six on purpose, which the DFT code can call a failure.", "run_times": ["search for poses with the learned potential PET-MAD-S 1.6.0 and D3 (149 atoms): 1,158 s on 16 vCPUs (AMD EPYC).", "r²SCAN+rVV10 first steps from several poses in the DFT code, 3 runs (149 atoms): 371 to 803 s each on 8 vCPUs (AMD EPYC).", "r²SCAN+rVV10 relaxation, 5 runs (149 atoms): 176 to 978 s each on 8 vCPUs (AMD EPYC).", "r²SCAN+rVV10 forces at displaced structures, for vibrations, in the DFT code (149 atoms): 604 s on 8 vCPUs (AMD EPYC).", "r²SCAN+rVV10 single point, 4 runs (149 atoms): 123 to 730 s each on 8 vCPUs (AMD EPYC, Intel Xeon).", "rev-vdW-DF2 and RPBE single points (149 atoms): 173 s on 8 vCPUs (AMD EPYC).", "HSE06 single point (149 atoms): 1,083 s on 8 vCPUs (AMD EPYC).", "run in the DFT code that needed more memory: 315 s on 8 vCPUs (AMD EPYC).", "ωB97M-V single point (149 atoms): 3,191 s on 16 vCPUs (AMD EPYC)."]}